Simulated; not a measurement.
{"title": "On bare amorphous Al₂O₃, BBr₃ converts the oxide: one Al atom leaves with Br ligands, and the rest of the reagent stays", "sort": "conversion", "process": "A model of a step in thermal atomic layer etching. Materials and reagents are varied systematically, so this pair needn't be a known or workable etch.", "surface": "bare amorphous Al₂O₃. The reacting atom is one of the top Al atoms, chosen for its low coordination. It starts with 3 O as neighbours.", "notation": "Each energy is that of its equation's right side less the left, so it's negative where energy is released. What isn't in square brackets is a gas.", "series": [{"series": "On oxides, BBr₃ converts the oxide: a metal atom leaves with Br ligands, and the rest of the reagent stays", "what_changes": "the surface", "here": "bare amorphous Al₂O₃"}], "method": {"slab": "The slab was cut from a glass that the learned potential PET-MAD-S 1.6 quenched from the melt, and that r²SCAN+rVV10 relaxed to zero stress. Its lower part is held, and carries three split water molecules. That potential placed the water, and annealed the slab, and r²SCAN+rVV10 then chose among several forms. For this record DFT relaxed all but the 52 held atoms of the slab's 99 (Al₃₆H₆O₅₇), in a periodic cell of 10.36 by 10.70 Å at 90° (1.11 nm²) that is 30 Å high.", "dft": "Plane-wave PAW DFT in our DFT code, with a cutoff of 570 eV (around which the plane waves fade out), the Γ point alone, Gaussian smearing of 0.02 eV and a dipole correction. Each gas is one molecule in a box, at the same cutoff. Structures were converged on r²SCAN+rVV10's own forces, to 0.03 eV/Å unless a doubt says otherwise, by our optimiser, in which a learned potential only chooses the next point. Each energy is then a single point with a search for lower electronic states, magnetic ones included. The values in HSE06-D3(BJ), rev-vdW-DF2, RPBE and ωB97M-V are such single points on r²SCAN+rVV10's structures, and not those methods' own minima or saddles. RPBE has no dispersion term, so can put a state that dispersion binds, as it does a large adsorbed molecule, far too high.", "search": "Each changed surface was searched with the potential PET-MAD-S 1.6, learned from r²SCAN without spin, with D3(BJ) added, in 432 relaxations from random starts, short hot dynamics, ligands placed anew and hops of anions. Only forms in which every ligand is whole and bonded to some metal atom or the new centre, and no other metal atom has moved by over 1.6 Å, were counted. Those counts include a deeper search, from new starts and with more moves of anions, for the surface with 1 B in place of its Al atom. Molecules' shapes and spins were searched with the learned potential OrbMol-v2. DFT relaxed the lowest one or few of each, and its own lowest is given. A lower form may exist."}, "known_errors": ["This sort of step hasn't been checked against measurements on surfaces.", "A search with twice the effort and another seed led DFT to a form of one of the changed surfaces over 0.1 eV lower in 11 of 46 repeated cases (by up to 1.33 eV). Those repeats were made without any deeper search. On halides, slabs with 1.5 to 2.1 times the atoms changed 12 cases' energies by 0.076 eV on average (2.1% of their mean size), and by at most 0.22. VASP, on the same structures and where it found the same total moments, changed 26 cases' energies by 0.035 eV on average (1.3% of their mean size), and by at most 0.18. A finer k-mesh changed 24 cases' energies by 0.007 eV on average (0.2% of their mean size), and by at most 0.08.", "With two or more ligands on the atom, one search alone can miss a far lower form. ", "Molecules and crystals passed our check of the changes between like cases, against measured or tabulated enthalpies, which include the vibrations that these energies lack. r²SCAN+rVV10's mean errors, with their shares of the enthalpies' mean size, were 0.17 eV (5%) for 19 sublimations of halides, 0.10 eV (9%) for 13 gaseous dimers and adducts, 0.31 eV (33%) for 9 gas reactions that each exchange two to four F for Cl (half of it from InF₃ alone) and 0.33 eV (35%) for 4 reactions that form gaseous acetylacetonates. In the first two groups its values mostly lie above the enthalpies. On r²SCAN+rVV10's structures the four shares were 4, 8, 50 and 52% in HSE06-D3(BJ); 11, 10, 39 and 46% in rev-vdW-DF2; 43, 42, 41 and 53% in RPBE; 4, 5, 35 and 24% in ωB97M-V.", "Energies are electronic ones, extrapolated to no smearing, with no zero-point, thermal or entropy terms and no spin–orbit coupling. They hold for this slab and coverage, and the slab's size wasn't varied for this case.", "These are differences between minima. No barrier was calculated, nor any decomposition of the ligands, and each gas is the one written molecule, though some would condense or form larger ones.", "A conversion counts from the free reagent and the bare surface, so it includes the binding of all that stays. The merely adsorbed reagent may lie far lower, so a negative value doesn't show that the oxide is etched."], "doubts": ["This is one patch of 1.1 nm² of one glass, whose sites differ from each other and from other patches'."], "values": [{"quantity": "energy of the conversion", "definition": "[the starting surface] + BBr₃ → [the surface with 1 B in place of its Al atom] + AlBr₃", "eV": {"r²SCAN+rVV10": -1.71, "HSE06-D3(BJ)": -1.7, "rev-vdW-DF2": -1.68, "RPBE": -1.85, "ωB97M-V": -1.8}, "agreement": "The 4 methods with dispersion agree on the sign, and span 0.12 eV, or 7% of r²SCAN+rVV10's value. RPBE, without dispersion, has the same sign as r²SCAN+rVV10."}], "states": {"about": "All of these are r²SCAN+rVV10's, unless a key names another method. An atom's number is its place in the cell, and a bonded neighbour is any atom within about 1.3 times the sum of the covalent radii. A slab's gap and edges are those of the whole thin slab at its k-points, surface states and underside included, so they aren't the material's own. Where a molecule has no bound empty level, its LUMO is a state of its box. The dipole is the whole cell's, and is positive where its positive end is on top. Numbers differ from state to state. Positions are those of the reacting atom, its ligands and their bonded neighbours, or of the atoms around a vacancy, with the vacuum along +z.", "each": [{"state": "the starting surface", "formula": "Al₃₆H₆O₅₇", "bonded_neighbours_Å": {"Al88": "O71 1.67, O82 1.67, O61 1.76"}, "bonds_that_tie_it_to_the_surface_Å": {"Al88": [1.67, 1.67, 1.76]}, "bader_charges_e": {"Al88": 2.54}, "gap_eV": {"r²SCAN+rVV10": 4.33, "HSE06-D3(BJ)": 5.39}, "band_edges_from_the_vacuum_eV": {"r²SCAN+rVV10": {"highest_filled": -7.2, "lowest_empty": -2.87}, "HSE06-D3(BJ)": {"highest_filled": -8.03, "lowest_empty": -2.64}}, "dipole_e_Å": -0.65, "positions_Å": "O61 0.70 5.59 14.79; O71 -1.60 6.80 16.09; O82 1.18 8.15 15.52; Al88 -0.02 6.99 15.59"}, {"state": "BBr₃", "formula": "BBr₃", "bonded_neighbours_Å": {"B1": "Br4 1.90, Br3 1.90, Br2 1.90"}, "bader_charges_e": {"B1": 1.73, "Br4": -0.58}}, {"state": "the surface with 1 B in place of its Al atom", "formula": "Al₃₅BH₆O₅₇", "bonded_neighbours_Å": {"B99": "O71 1.34, O82 1.37, O61 1.47"}, "bonds_that_tie_it_to_the_surface_Å": {"B99": [1.34, 1.37, 1.47]}, "bader_charges_e": {"B99": 2.42}, "gap_eV": {"r²SCAN+rVV10": 4.35, "HSE06-D3(BJ)": 5.42}, "band_edges_from_the_vacuum_eV": {"r²SCAN+rVV10": {"highest_filled": -7.21, "lowest_empty": -2.86}, "HSE06-D3(BJ)": {"highest_filled": -8.05, "lowest_empty": -2.63}}, "dipole_e_Å": -0.65, "positions_Å": "O61 0.70 5.67 14.77; O71 -1.13 6.90 15.72; O82 1.07 7.91 15.36; B99 0.15 6.90 15.35"}, {"state": "AlBr₃", "formula": "AlBr₃", "bonded_neighbours_Å": {"Al1": "Br4 2.22, Br3 2.22, Br2 2.22"}, "bader_charges_e": {"Al1": 2.34, "Br2": -0.78, "Br3": -0.78, "Br4": -0.78}, "homo_lumo_gap_eV": {"r²SCAN+rVV10": 5.58, "HSE06-D3(BJ)": 6.14}, "positions_Å": "Al1 8.40 7.67 7.59; Br2 6.44 6.99 6.78; Br3 9.19 6.76 9.46; Br4 9.55 9.24 6.53"}]}, "run_times": ["r²SCAN+rVV10 relaxation in our DFT code, with the learned potential PET-MAD choosing the steps, 2 runs (99 atoms): 58 to 83 s each on 16 vCPUs (AMD EPYC).", "r²SCAN+rVV10 single point in our DFT code, with a search for lower electronic states, 2 runs (99 atoms): 44 to 62 s each on 16 vCPUs (AMD EPYC).", "search for low forms with the learned potential PET-MAD and D3(BJ), 4 runs (99 to 101 atoms): 1,839 to 3,336 s each on 16 vCPUs (AMD EPYC, Intel Xeon).", "search for low forms with the learned potential PET-MAD and D3(BJ), 2 runs (99 atoms): 2,168 to 2,262 s each on 32 vCPUs (AMD EPYC).", "rev-vdW-DF2 single point in our DFT code, with a search for lower electronic states, 2 runs (99 atoms): 31 to 41 s each on 16 vCPUs (AMD EPYC).", "RPBE single point in our DFT code, with a search for lower electronic states, 2 runs (99 atoms): 29 to 36 s each on 16 vCPUs (AMD EPYC).", "HSE06-D3(BJ) single point in our DFT code, with a search for lower electronic states (99 atoms): 18 s on one H200.", "ωB97M-V single point in our DFT code, with a search for lower electronic states (99 atoms): 24 s on one H200.", "search for a molecule's low forms with the learned potential OrbMol-v2, 2 runs (4 atoms): 11 to 13 s each on 8 vCPUs (AMD EPYC).", "r²SCAN+rVV10 relaxation of a molecule in our DFT code, with the learned potential OrbMol-v2 choosing the steps, 2 runs (4 atoms): 14 s each on 16 vCPUs (AMD EPYC).", "r²SCAN+rVV10 single point of a molecule in our DFT code, with a search for lower electronic states, 2 runs (4 atoms): 29 to 34 s each on 8 vCPUs (AMD EPYC).", "rev-vdW-DF2 single point of a molecule in our DFT code, with a search for lower electronic states, 2 runs (4 atoms): 20 to 21 s each on 8 vCPUs (AMD EPYC).", "RPBE single point of a molecule in our DFT code, with a search for lower electronic states, 2 runs (4 atoms): 10 s each on 8 vCPUs (AMD EPYC).", "HSE06-D3(BJ) single point of a molecule in our DFT code, with a search for lower electronic states (4 atoms): 11 s on one H200.", "ωB97M-V single point of a molecule in our DFT code, with a search for lower electronic states, 2 runs (4 atoms): 12 to 15 s each on one H200.", "HSE06-D3(BJ) single point in our DFT code, with a search for lower electronic states (99 atoms): 261 s on 16 vCPUs (Intel Xeon).", "ωB97M-V single point in our DFT code, with a search for lower electronic states (99 atoms): 812 s on 16 vCPUs (AMD EPYC 9755).", "HSE06-D3(BJ) single point of a molecule in our DFT code, with a search for lower electronic states (4 atoms): 9 s on one H100."]}